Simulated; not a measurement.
{"film": "amorphous In–Ga–Zn oxide (In:Ga:Zn = 1:2:1)", "defect": "one H in an oxygen vacancy", "method": "Plane-wave PAW DFT in VASP 6.6.1, with the potentials In_d, Ga_d_GW, Zn, O and H, at 450 eV, in a periodic amorphous cell of about 72 metal atoms, made self-consistent at the one k-point (¼, ¼, ¼). Each run begins with a rough one in PBEsol, which in a charged cell gives a BRMIX warning, as it starts from neutral atoms. Every run is a single point at a structure that r²SCAN relaxed in our DFT code, in a cell that a learned potential had quenched. A defect's structure is a minimum from a search about one site. It needn't be the lowest there, nor its charge the stable one. The cell has one defect for about 100 O, and a uniform background cancels any charge. Its O are matched to the perfect film's by the least movement, which also names any vacant site, and a distance from the defect is from the nearest of that site and its H. r²SCAN and LAK are meta-GGAs, and HSE06 is a screened hybrid. A quadrupole coupling, as NMR sees it, is C_Q = eQV_zz/h, where V_zz is the largest principal value in size of the electric field gradient at the nucleus, with the atoms at rest and no spin. η is that tensor's asymmetry, from 0 to 1, and near 1 the sign of C_Q means little. Q is 2.85783 for ²H, −25.58 for ¹⁷O, 772 for ¹¹⁵In, 107 for ⁷¹Ga and 122 for ⁶⁷Zn, in mb (Pyykkö, Mol. Phys. 116, 1328, 2018), the last good to 8%. The cores are frozen, so their polarisation is left out. The atoms described are any H, any hydroxyl's O, the nearest metal to any H on metal and, where electrons are trapped, the nearby metal or pair of metals whose spheres gain most s electrons in r²SCAN. Beside an H, those must also match the metals that hold the electrons in our DFT code. If that leaves no O or no metal, the most changed one is added, which is that within 4 Å whose 1s level the defect moves most, up or down. In, Ga and Zn count as bonded to O within 2.65, 2.35 and 2.5 Å, and to H within 2.45, 2.2 and 2.25, and H to O within 1.3.", "film's_making": "The film is modelled by 8 cubic, periodic and stoichiometric cells of 171 atoms, with no surface and no hydrogen of their own. A learned potential cooled each from a melt, at 10 K/ps from 1,900 to 700 K, at no pressure. r²SCAN relaxed the cells to zero pressure, though a cube keeps a shear stress of about 1 GPa, and aged them: it put a vacancy (neutral, and +2) or a proton at each O, or a hydride beside each metal atom, relaxed, undid that and relaxed again, and kept any form that was over 0.04 eV lower with no O–O or metal–metal bond. A wider search can still find lower ones. A sputtered or ALD film isn't made so, and its structure may differ.", "known_errors": "Against PySCF's r²SCAN with all electrons in 11 small molecules, the gradients at In, Ga and Zn were on average 10 to 12% too small with the usual potentials, and 2 to 4% with semicore ones, which free the next s and p shells. With either they were about 4% too small at O, and 3% too large at H. In four cells of amorphous InGaZnO₄, semicore potentials raised In's by 10%, Ga's by 9% and Zn's by 4%. No value here is corrected for that. In five defects' cells with the usual potentials, a cutoff of 600 eV or four k-points moved an element's in r²SCAN by under 1% on average. No larger cell was tried, and no second code has repeated a film.", "lab_check": "Against seven measured couplings of Zn, Ga and O in crystalline oxides and hydroxides, r²SCAN's median miss was 20%, which misses our bar of 15%, LAK's 20% and HSE06's 18%. r²SCAN's were 20 to 26% too small at three Ga, 43% at the one Zn, and up to 17% too large at three O. With semicore potentials, which we tried afterwards, its median miss was 18%. We found none at In or H, or in a film.", "series": "Quadrupole couplings: single H atoms in oxygen vacancies in amorphous In–Ga–Zn oxide (In:Ga:Zn = 1:2:1)", "cell": {"name": "cell 2, site 126", "atoms_with_no_defect": "In18 Ga36 Zn18 O99", "side_Å": 12.88, "film's_density_g/cm³": 5.66}, "charge": "+1", "hydrogen_is": "H on metal", "metals_about_the_vacant_site_in_the_perfect_film": "In2Ga", "atoms_within_4_Å_of_the_defect_or_described_below,_by_their_numbers_in_this_cell,_xyz_in_Å": "the vacant site: -0.33 0.13 -0.40; H 170: 0.00 0.00 0.00; In 11: 0.14 -1.79 -0.54; In 12: -0.03 1.99 0.61; O 162: -1.90 -2.04 -1.02; O 117: 1.90 1.98 -0.39; O 79: 2.16 -1.78 0.26; In 16: 2.64 0.24 0.93; O 130: -0.90 2.81 -1.16; O 83: 1.46 1.49 2.14; Ga 38: -2.26 1.88 -1.88; O 109: -1.72 1.72 1.82; O 151: -1.43 0.97 -3.34; Zn 65: 1.88 1.61 -2.29; O 133: -3.42 0.43 -1.85; O 169: 1.72 -0.06 -3.19; O 155: 0.33 -2.61 -2.48; O 136: 0.00 -3.56 0.62; Zn 63: -3.62 -1.38 -0.54; O 125: 3.91 -0.06 -0.81; O 142: -4.13 0.12 0.83", "nuclei": [{"nucleus": "²H of atom 170", "is": "an H on metal", "neighbours_(and_how_many_O_each_metal_has)": "In at 1.88 Å (4 O), In at 2.08 Å (5 O); nearest O at 2.77 and 2.81 Å", "C_Q_MHz": {"r²SCAN": 0.058, "LAK": 0.062, "HSE06": 0.061}, "η": {"r²SCAN": 0.09, "LAK": 0.1, "HSE06": 0.08}}, {"nucleus": "¹⁷O of atom 130", "is": "the most changed O within 4 Å", "neighbours_(and_how_many_O_each_metal_has)": "Ga at 1.79 Å (4 O), Zn at 1.92 Å (4 O), In at 2.13 Å (5 O)", "from_the_defect_Å": 2.84, "in_the_perfect_film": "Ga at 1.83 Å (4 O), Zn at 1.92 Å (5 O), In at 2.16 Å (6 O)", "moved_from_there_Å": 0.2, "in_the_perfect_film_in_r²SCAN": {"C_Q_MHz": 4.47, "η": 0.84}, "C_Q_MHz": {"r²SCAN": 5.63, "LAK": 5.3, "HSE06": 5.79}, "η": {"r²SCAN": 0.21, "LAK": 0.25, "HSE06": 0.18}}, {"nucleus": "¹¹⁵In of atom 11", "is": "the nearest metal to an H on metal", "neighbours": "O at 2.11, 2.11, 2.13 and 2.17 Å; H at 1.88 Å; nearest metal Ga at 3.06 Å", "from_the_defect_Å": 1.88, "in_the_perfect_film": "O at 2.06, 2.10, 2.11, 2.15 and 2.16 Å; nearest metal Ga at 3.08 Å", "moved_from_there_Å": 0.1, "in_the_perfect_film_in_r²SCAN": {"C_Q_MHz": 152, "η": 0.23}, "C_Q_MHz": {"r²SCAN": 168, "LAK": 164, "HSE06": 176}, "η": {"r²SCAN": 0.63, "LAK": 0.63, "HSE06": 0.67}}], "other_atoms_within_4_Å": {"columns": "the atom (and its neighbours), its distance from the defect in Å, C_Q in MHz in the perfect film in r²SCAN, the same here in r²SCAN, LAK and HSE06, and η here in r²SCAN", "rows": ["In 12 (5 O and 1 H, was 6 O) 2.08 -82 103 103 111 0.72", "O 162 (InGaZn) 2.75 4.91 5.27 4.88 5.51 0.23", "O 117 (In2GaZn) 2.77 -2.50 -2.39 -2.36 -2.42 0.50", "O 79 (In2Ga) 2.81 3.95 3.18 2.97 3.36 0.58", "In 16 (5 O) 2.81 286 298 294 313 0.48", "O 83 (In2Ga) 2.99 6.13 6.23 5.86 6.42 0.59", "Ga 38 (4 O) 2.99 -18.0 45.8 45.9 47.3 0.57", "O 109 (In2Ga) 3.04 5.10 5.48 4.97 5.79 0.51", "O 151 (InGa2, was In2Ga2) 3.24 -1.56 2.63 2.39 2.79 0.90", "Zn 65 (4 O) 3.26 -19.6 -16.2 -16.3 -16.7 0.41", "O 133 (In2GaZn) 3.42 3.06 2.62 2.49 2.71 0.63", "O 169 (InGaZn) 3.47 4.85 5.20 4.89 5.39 0.47", "O 155 (In2GaZn) 3.50 1.74 -2.08 -1.97 -2.19 0.72", "O 136 (In2Ga) 3.62 5.03 4.87 4.43 5.13 0.25", "Zn 63 (5 O) 3.62 -27.6 -26.1 -26.6 -27.3 0.28", "O 125 (InGa2) 4.00 5.87 5.83 5.54 6.02 0.41", "O 142 (In2GaZn) 4.00 -3.18 -3.28 -3.04 -3.42 0.68"]}, "run_times": ["r²SCAN ground state, with core levels and field gradients, in VASP, 2 runs (171 atoms): 609 to 745 s each on 16 vCPUs (AMD EPYC).", "LAK ground state, with core levels and field gradients, in VASP (171 atoms): 1,018 s on 16 vCPUs (AMD EPYC).", "HSE06 ground state, with core levels and field gradients, in VASP (171 atoms): 3,249 s on 16 vCPUs (Intel Xeon)."]}